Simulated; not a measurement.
{"formula": "VF4", "space_group": "Pmna", "property": "band gap", "method": {"name": "HSE06, without phonons or spin–orbit coupling", "program": "dft", "known_error": "In our tests on 44 magnetic insulators of 3d metals, HSE06 missed the measured gap, mostly an edge of absorption, by 0.7 eV on average, and was usually too wide."}, "notes": ["Excitations within a partly filled d shell can absorb light far below this gap.", "Coordinates of k are in the reciprocal axes of the conventional cell.", "The remaining notes are on the crystal's structure and ground state.", "r²SCAN+U+rVV10 can choose the wrong magnetic order, or give one to a crystal that really has none.", "A U can give moments to a compound with one d electron that really has none, as it does the metal SrVO₃, and VO₂, whose ions really pair."], "structure": {"cell": {"a": 5.511, "b": 4.808, "c": 4.572}, "sites": [["V", "2a", 0, 0, 0], ["F", "4g", 0.25, 0.1498, 0.25], ["F", "4h", 0, 0.3004, 0.7922]], "relaxed_in": "r²SCAN+U+rVV10 (U = 1 eV on V)", "starting_structure": "a calculated one from the Materials Project"}, "values": {"band_gap_eV": 3.98, "gap_type": "indirect, but nearly direct", "valence_top_at": "zone-boundary point k = (0.5, 0.5, 0)", "conduction_bottom_at": "zone-boundary point k = (0.5, 0.5, 0.5)", "least_direct_gap_eV": 4.01, "least_direct_gap_at": "zone-boundary point k = (0.5, 0.5, 0.5)", "sizes_of_the_largest_moments_within_atomic_spheres_μB": {"V": 0.75}}, "ground_state": {"method": "r²SCAN+U+rVV10", "program": "dft", "energy_above_hull_meV_per_atom": 11, "band_gap_eV": 2.06, "magnetic_order": "antiferromagnetic"}, "notes_on_the_results": {"notes": ["The remaining notes are on the crystal's structure and ground state.", "The crystal lies 11 meV per atom above another structure of this formula, a measured one (COD 1539645) in space group P2_1/c."]}, "run_times": {"this_property": ["HSE06 single point with band energies (10 atoms, 64 k-points, bands at 3 k-points, spin-polarised): 21 s on 16 vCPUs (AMD EPYC)."]}}